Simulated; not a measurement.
{"film": "Cu", "face": "Cu(111)", "precursor": "Cu(hfac)2", "co_reactants": ["N2H4"], "abbreviations": {"Hhfac": "hexafluoroacetylacetone (enol), C5H2O2F6", "hfac": "hexafluoroacetylacetonate, C5HO2F6"}, "about": "A calculated cycle of thermal atomic layer deposition (ALD), in growth on one face of the film itself, so it says nothing of nucleation on another material. Its values are calculated, and use a measurement only where they say so. The precursor and the process may never have been tried, and volatility wasn't calculated. * marks an adsorbed species, (g) a gas and (s) a solid. Formulas show which atoms are joined, and no multiple bonds.", "caveat": "In rev-vdW-DF2's tests of this slab with Cl, CO and an adatom, a finer k-mesh than the energies' moved an energy of adsorption by up to 0.02 eV (1.4%), a wider cell (where the site was the same) by 0.03 eV (2.2%), and more held layers by 0.04 eV (3.0%), where the percentages are of those energies' mean size.", "series": ["Thermal ALD on Cu(111) with N2H4, in which the metal's precursor changes", "Thermal ALD on Cu(111) from Cu(hfac)2, in which the co-reactant changes", "Thermal ALD from Cu(hfac)2 and N2H4, in which the film or its face changes"], "conditions": "Cu(hfac)2 at 10 Pa for 2 s, then N2H4 at 100 Pa for 10 s, each followed by 5 s in vacuum.", "method": {"slab": "The slab was cut from the crystal at rev-vdW-DF2's lattice (a = 3.608 Å), and is 6.2 Å thick, with its lowest 50% of atoms held.", "dft": "Plane-wave PAW DFT in our DFT code. Each adsorbed fragment and each step was calculated alone on a slab about 11 to 14 Å wide. Learned potentials proposed poses and paths, and rev-vdW-DF2 gave the structures and the adsorbates' harmonic vibrations. r²SCAN+rVV10, optB88-vdW and RPBE are single points on those. optB88-vdW is close kin to rev-vdW-DF2, so their agreement shows little. RPBE has no dispersion, and can leave a molecule unbound on those structures, which acts as a false barrier to its landing, so its kinetics means little for bulky precursors.", "network": "The steps were listed by rule: the loss of each ligand, the scissions of small fragments, chosen transfers of H and of ligands, and the ways to volatile products. A step outside that list may be faster. A metal complex or silane that any of our cycles doses is taken only in the pose in which it lands, even where a step makes it on the face. Some have a form that is lower by 0.2 to about 2 eV, so such a step can be far too slow. A larger ligand breaks down only by the one or two routes that a rough search with the learned potential PET-MAD found easiest, and takes H in one order. That choice matters: for one Ru precursor, adding other cycles' carbon fragments cut the growth 7 to 600 times, and the precursor's own deposition thousands of times.", "rates": "Harmonic transition-state theory, on the adsorbates' own modes less a saddle's lowest, with those under 50 cm⁻¹ raised to that, and ideal gases with their full entropy. There's no tunnelling, and equivalent paths count once. Diffusion and a molecule's landing in its adsorbed state are assumed to have no barrier. An atom joins or leaves a solid, with no barrier, as a bare adatom. On a flat face a lone one usually lies well above the solid, so the last ligand may leave more easily at a real step or island. A metal atom can also do so with one of the face's O, as at a kink, and in a further run with one halogen. Either can give etching, which may or may not be real. Where DFT's layers of a compound film's own elements, or of Al or Zn, gather into islands, atoms also pass straight between those and the solids, which can speed etching as well as growth, though a step's values are a lone adatom's. Other atoms first have to leave theirs.", "simulation": "Our own mean-field rate equations, with 15 sites a nm² and nothing fitted to measurements, ran from the clean face for up to 100 cycles. Residues can go on building up for thousands, so even a growth that isn't marked as still changing may later fall, or stop. By-products never return, one with a metal, Si or B but no C or H leaves no faster than its vapour pressure in that functional allows (where it isn't also a reactant, and the calculated solids and 100 Pa of O2 can make it up; RPBE's is often many powers of ten above the others', and can give false etching), and the face keeps its structure. In a cycle, residues stay on top and block the face, and a solid that their chemical potentials favour is only noted. The precursor was also run by itself, on the steps that all its cycles on this face share, and once more with its metal's carbides, nitrides, oxides and phosphides free to grow and one atomic layer of the film within reach. Any carbon of its own can also become graphite, with no barrier, in a third such run, and in no other. In those three its own O, and its N except on a nitride, are crowded as its other fragments are. No other solid has a surface of its own, so the model can miss the growth of an oxide that ends a real window. The cycles ended sooner only where they repeated exactly, or were very slow to integrate. Any others are marked as still changing if their deposit varied by over 5% plus 0.005 atoms a nm² in the last 30, unless they swing. A swing's mean can depend on the time steps. Bare foreign adatoms that are under 1e-20 a site name no solid, unless the face also holds islands of them, or bare carbon chains.", "crowding": "A fragment's binding weakens as in DFT's layers of it, or of one with the same two or more atoms other than H, and steeply beyond the densest, which a small cell can make too sharp for a large ligand. Any other, and NH3, is raised by the layer's spreading pressure times its van der Waals footprint, and if it's volatile by at most its binding. Any attraction in DFT's layers is left out, unless single atoms gather into islands. A gas with a calculated vapour pressure counts as volatile above 1e-4 Pa, a sharp switch that can itself start or stop the growth. Only this cycle's own layers lend their curves, so another cycle on this face may crowd the same fragment differently. A molecule that may lie on top of the layer takes almost no room, so one that evaporates slowly can pile up past a layer. A metal complex's saddle is raised as its reactants are, and any other by the mean of its two sides. There are no hydrogen bonds between unlike species, so NH3 and H2O are hindered too much. In 5678 of our rev-vdW-DF2 calculations of a fragment or a saddle in a layer of another, made after this rule was chosen, the mean rise was 0.52 eV, and 0.80 eV by this rule, whose mean error was 0.50 eV (77% of the rises' mean size). 40% of those layers were of O, CO, Cl or F, and 75% on pure metals. A full layer can jam, since a step's products need their whole size in it, which can give a false lack of growth. Growth can be very sensitive to those sizes: making one residue 7% smaller cut one cycle's a hundredfold, and giving fragments that differ only in H their own sizes, in place of one, moved some onsets by over 200 K, in several functionals alike. The model also assumes that H crowds only H, that bare metal atoms crowd only each other, that a co-reactant's own O, N, halogen, Si, B, Al or Zn species crowd only each other (but for O beside a halide or oxide precursor), and that all the rest crowd each other. In DFT's layers those groups do crowd each other. The assumption stands in for a real layer's defects and for reactions on top of it, so the groups' amounts can add up to more than a real face holds. One further run has a single group. Where a layer was calculated in two cells, and its lone fragment binds more strongly in the wider one than in the narrower, that gain is left out, as is any smaller repulsion."}, "checks_against_measurements": ["This model missed our pass mark against published processes (70% of each outcome right, and temperatures within 50 K, better than guessing their median and 75% in order). So did an earlier version, whose cases guided its changes. It ran at its own doses, on flat faces, and is fitted to no case, but wasn't built blind to any. Growth counted, self-limited or not, at any temperature that the paper tried, unless one foreign solid stayed favoured. The figures are rev-vdW-DF2's. Its new cases are too few for a pass. Of 6 processes that grew the metal, it grew it in 3, but all of those are just old cases with one more dose. In 6 that grew an oxide or a nitride, it grew no metal, but nothing else either. For 7 precursors, its temperatures of decomposition were a mean 219 K from the published ones (42% of the absolute temperature; +162 K with its sign), or 120 K (23%; +40 K) if their carbon can become graphite, against 85 K for guessing their median. Many of the published ones are only upper bounds, and one is disputed. On the old cases, which are no test of the changes, it grew the metal in 19 of the 24 that did (RPBE in 4, and rev-vdW-DF2 in 2 if every adsorbate crowds every other), and wrongly in 3 of the 11 that didn't. It was off by 78 K (16%; +58 K) in 18 lowest reported temperatures of growth, against 47 K for guessing, and by 267 K (50%; +255 K) in 8 of decomposition, or 126 K (24%; +37 K) with graphite, against 86 K. Temperatures outside 50 to 650 °C count as those ends, and without graphite 9 of the 15 precursors didn't decompose below 650 °C. Most of the processes that grew the metal burn the ligands of Ru, Rh or Ir, and none confirms the model's growth from a chloride, or of a silicide or an aluminide.", "The model also missed our pass mark on published processes for Co, Cu, Ni, Pt, W and four nitrides, with no silicide or aluminide among them. They were listed beforehand, but the model was then changed after runs on closely related cycles, and a few weren't calculated. In rev-vdW-DF2 it grew the metal in 13 of 15 that did (7 if every adsorbate crowds every other, and 4 in RPBE), though two of those were only a Cu precursor's own decomposition. The count stayed at 13 until more of nitrogen's steps were added, which made it 14, but that came after these results had been seen, so the gain is no test. It grew the metal in just 2 of 12 more that had been set aside as poorer tests. It grew a conducting nitride in 2 of 10 that did, and only from 450 °C. Of 28 that gave an oxide, another nitride or nothing, it wrongly grew the conductor in 11 (4 with that crowding), and nothing in 14. With O₂ or O₃ as the only co-reactant, all 12 processes of Co, Cu, Ni and W really gave oxides, but it gave the metal in 7. It was off by a mean 122 K (23% of the absolute temperature; +89 K with its sign) in 11 lowest reported temperatures of growth, most of all on the nitrides, against 79 K for guessing their median. In 11 temperatures of decomposition, many only bounds and none on Cu or Ni, it was off by 264 K (51%; +264 K), or 135 K (26%; +84 K) with graphite, against 66 K. Those figures count as 650 °C the 2 that didn't grow below that, and the 7 that didn't decompose (1 with graphite).", "Against the tabulated enthalpies of 26 whole reactions of 12 precursors (halides, carbonyls and RuO₄), for each molecule of precursor, the mean absolute error was 1.57 eV (47% of the mean size) in rev-vdW-DF2, 1.59 (47%) in r²SCAN+rVV10, 1.94 (57%) in optB88-vdW and 1.76 (52%) in RPBE. Every one was too far uphill in every method, so the methods' spread doesn't show this error. VASP repeated three of them in all but RPBE, and was a further 0.05 to 0.36 eV uphill (2% to 13% of the error). In rev-vdW-DF2, 93 differences between them of over 0.3 eV (5.1 on average) were 15% off, and 95% had the right sign. So rev-vdW-DF2 missed our pass mark (0.5 eV and 15%). For 3 that burn two precursors' ligands, the mean absolute error was 5.53 eV (8.9% of the mean size) in rev-vdW-DF2, 4.46 (7.1%) in r²SCAN+rVV10, 5.67 (9.1%) in optB88-vdW and 4.88 (7.8%) in RPBE. So rev-vdW-DF2 missed our pass mark (the same).", "Against 15 barriers of small molecules on Ru, Rh, Ir and NiAl, derived from measurements (three are those of functionals that match molecular beams, one of them RPBE), the mean absolute error was 0.41 eV (46% of the mean size) in rev-vdW-DF2, 0.50 (55%) in r²SCAN+rVV10, 0.35 (39%) in optB88-vdW and 0.16 (18%) in RPBE. On average rev-vdW-DF2 put the 7 from the gas 0.56 eV (77%) too low, the 5 splittings on the surface 0.29 eV (31%) too low and the 3 recombinations 0.28 eV (22%) too high. In rev-vdW-DF2, 29 differences between them of over 0.2 eV (0.87 on average) were 58% off, and 86% had the right sign. So rev-vdW-DF2 missed our pass mark (0.2 eV and 25%, with differences under 50% off and 85% right in sign). RPBE met it. Trends between faces are barely tested. No measured case had a halogen, a precursor or a large ligand, or was on Mo or a silicide.", "Against 9 binding energies of H, O and small molecules on Ru, Rh and Ir, derived from measurements, the mean absolute error was 0.33 eV (29% of the mean size) in rev-vdW-DF2, 0.49 (43%) in r²SCAN+rVV10, 0.33 (29%) in optB88-vdW and 0.29 (25%) in RPBE. In rev-vdW-DF2, all of them were too strong. RPBE's error is mostly that of NH₃ and two alkanes, which it binds too weakly or not at all. In rev-vdW-DF2, 7 differences between them of over 0.2 eV (0.61 on average) were 25% off, and 100% had the right sign. So rev-vdW-DF2 missed our pass mark (0.2 eV and 25%, with differences under 50% off and 85% right in sign). Trends between faces are barely tested. No measured case had a halogen, a precursor or a large ligand, or was on Mo or a compound."], "this_network": {"fragments": 85, "steps": {"with a saddle": 126, "with an estimated top": 1, "dropped, since a fragment of theirs falls apart by itself": 1}, "layers": 18}, "how_steps_are_given": "Each functional's list is the reaction energy and the barrier (electronic, in eV), and log10 of the rate constant per second at 200, 300 and 400 °C. All are for the bare face, and count from reactants that lie apart, so crowding changes them. A rate is the constant times each reactant's coverage, and a landing's is for one site at its dose's pressure. The bonds and the prefactor are rev-vdW-DF2's, and the prefactor goes with the electronic barrier at 300 °C. The lists of fastest steps rank only scissions, chosen transfers and desorption, and not additions or most other reverse steps, which may be faster.", "cycle": {"simulation": "rev-vdW-DF2's at 200 °C", "outcome": "self-limited growth, with solid C favoured", "its last cycle's balance for each Cu atom, to two figures, without traces but with side reactions, which an endless supply of gas can make huge": "Cu(hfac)2(g) + 6.9 N2H4(g) → Cu(s) + 2 Hhfac(g) + 1.4 NHNH(g) + 1.7 N2(g) + 7.5 NH3(g) + 0.12 HF(g)", "route": "One closed route along that cycle's net flows, for one unit of Cu. Others run beside it, so its net reaction needn't be the balance.", "net": {"reaction": "Cu(hfac)2(g) + 2 N2H4(g) → Cu(s) + 2 Hhfac(g) + N2(g) + 2 NH3(g)", "electronic energy, and free energy at 200, 300 and 400 °C with each gas at 1 bar, in eV": {"rev-vdW-DF2": [-3.16, -4.93, -5.25, -5.57], "r²SCAN+rVV10": [-2.9, -4.67, -4.99, -5.31], "optB88-vdW": [-3.08, -4.84, -5.16, -5.49], "RPBE": [-3.4, -5.17, -5.49, -5.82]}, "agreement": "The functionals agree on the sign at 300 °C, where they differ by up to 0.50 eV, or 10% of its mean size.", "by_other_methods": {"about": "Enthalpy at 298 K, partly from measurement. The gases and the solid's free atoms are in each method, in Gaussians, with rev-vdW-DF2's vibrations. The atoms condense by their elements' measured enthalpies of sublimation (CRC Handbook, 2000), and a compound forms from its elements in rev-vdW-DF2. It has no spin–orbit coupling, whose lowering of a heavy atom would put deposition further downhill. No rate or simulation uses it. Against the tabulated enthalpies of 12 reductions of gaseous halides and oxides by H₂, the mean absolute error was 0.46 eV (20% of the mean size) in ωB97M-V, 0.55 (23%) in ωB97M(2) and 0.35 (15%) in CCSD(T). So ωB97M-V missed our pass mark (0.5 eV and 15%). On the 26 reactions by which the slabs' methods were checked, the mean absolute error was 0.72 eV (21% of the mean size) in ωB97M-V, 0.85 (25%) in ωB97M(2) and 0.32 (9.4%) in CCSD(T). On the 3 that burn ligands, the mean absolute error was 1.68 eV (2.7% of the mean size) in ωB97M-V, 1.68 (2.7%) in ωB97M(2) and 0.32 (2.1%) in CCSD(T) (on the 1 that gave a value). No scored case had Rh or Ir.", "enthalpy_at_25_°C_eV": {"ωB97M-V": -3.36, "ωB97M(2)": -3.65}}}, "doses": [{"dose": "Cu(hfac)2", "sum": "Cu(hfac)2(g) → Cu(s) + Hhfac(g) + CF3C(O)CC(CF3)O*", "steps": [{"step": "Cu(hfac)2(g) → Cu(hfac)2*", "rev-vdW-DF2": [-1.65, 0.0, 3.6, 3.5, 3.5], "r²SCAN+rVV10": [-2.08, 0.0, 3.6, 3.5, 3.5], "optB88-vdW": [-2.04, 0.0, 3.6, 3.5, 3.5], "RPBE": [0.42, 0.42, -5.9, -4.9, -4.2]}, {"step": "Cu(hfac)2* → Cu(hfac)* + hfac*", "rev-vdW-DF2": [0.04, 0.1, 11.5, 11.7, 11.9], "r²SCAN+rVV10": [-0.01, 0.11, 11.4, 11.6, 11.8], "optB88-vdW": [0.16, 0.16, 11.6, 11.8, 11.9], "RPBE": [-0.17, 0.04, 12.1, 12.2, 12.3], "bonds_at_the_saddle": "Cu–O 2.46 Å", "log10_prefactor": 12.6}, {"step": "Cu(hfac)* → Cu* + hfac*", "rev-vdW-DF2": [0.62, 0.69, 5.7, 7.0, 7.9], "r²SCAN+rVV10": [0.56, 0.67, 5.9, 7.1, 8.0], "optB88-vdW": [0.59, 0.63, 6.4, 7.5, 8.3], "RPBE": [1.07, 1.07, 1.6, 3.6, 5.0], "bonds_at_the_saddle": "Cu–O 3.89 Å", "log10_prefactor": 13.0}, {"step": "hfac* → CF3C(O)CC(CF3)O* + H*", "rev-vdW-DF2": [0.37, 1.15, 1.7, 3.6, 4.9], "r²SCAN+rVV10": [0.22, 1.15, 1.8, 3.6, 4.9], "optB88-vdW": [0.46, 1.26, 0.6, 2.6, 4.1], "RPBE": [0.62, 1.3, 0.2, 2.3, 3.8], "bonds_at_the_saddle": "C–H 1.70 Å", "log10_prefactor": 13.7}, {"step": "hfac* + H* → Hhfac*", "rev-vdW-DF2": [0.1, 0.88, 4.4, 6.0, 7.1], "r²SCAN+rVV10": [0.54, 1.17, 1.4, 3.5, 5.0], "optB88-vdW": [0.1, 0.91, 4.1, 5.8, 6.9], "RPBE": [-0.38, 0.68, 6.5, 7.8, 8.6], "bonds_at_the_saddle": "O–H 1.37 Å", "log10_prefactor": 13.7}, {"step": "Hhfac* → Hhfac(g)", "rev-vdW-DF2": [0.47, 0.47, 12.9, 13.1, 13.1], "r²SCAN+rVV10": [0.67, 0.67, 10.7, 11.8, 12.5], "optB88-vdW": [0.66, 0.66, 10.8, 11.9, 12.6], "RPBE": [-0.35, 0.0, 13.0, 13.1, 13.1], "log10_prefactor": 17.2}, {"step": "Cu* → Cu(s)", "reaction_energy_eV": {"rev-vdW-DF2": -0.81, "r²SCAN+rVV10": -0.97, "optB88-vdW": -0.76, "RPBE": -0.7}}]}, {"dose": "N2H4", "sum": "CF3C(O)CC(CF3)O* + 2 N2H4(g) → Hhfac(g) + N2(g) + 2 NH3(g)", "steps": [{"step": "N2H4(g) → N2H4*", "times": "2", "rev-vdW-DF2": [-0.8, 0.0, 5.2, 5.1, 5.1], "r²SCAN+rVV10": [-0.99, 0.0, 5.2, 5.1, 5.1], "optB88-vdW": [-0.83, 0.0, 5.2, 5.1, 5.1], "RPBE": [-0.2, 0.0, 3.8, 3.7, 3.6]}, {"step": "N2H4* → 2 NH2*", "rev-vdW-DF2": [-0.95, 0.82, 5.5, 6.9, 7.8], "r²SCAN+rVV10": [-1.27, 0.75, 6.3, 7.5, 8.3], "optB88-vdW": [-0.95, 0.78, 6.0, 7.2, 8.1], "RPBE": [-0.66, 0.98, 3.9, 5.5, 6.6], "bonds_at_the_saddle": "N–N 2.13 Å", "log10_prefactor": 14.1}, {"step": "2 NH2* → NH3* + NH*", "rev-vdW-DF2": [-0.13, 0.62, 7.8, 8.7, 9.4], "r²SCAN+rVV10": [-0.07, 0.71, 6.9, 8.0, 8.7], "optB88-vdW": [-0.12, 0.64, 7.6, 8.5, 9.2], "RPBE": [-0.19, 0.61, 7.9, 8.8, 9.5], "bonds_at_the_saddle": "N–H 1.21 Å, N–H 1.40 Å", "log10_prefactor": 14.2}, {"step": "NH2* + NH* → NH3* + N*", "rev-vdW-DF2": [0.7, 1.13, 2.4, 4.3, 5.6], "r²SCAN+rVV10": [0.82, 1.29, 0.7, 2.9, 4.4], "optB88-vdW": [0.7, 1.14, 2.2, 4.2, 5.5], "RPBE": [0.56, 1.05, 3.2, 4.9, 6.2], "bonds_at_the_saddle": "N–H 1.20 Å, N–H 1.45 Å", "log10_prefactor": 14.2}, {"step": "NH3* → NH3(g)", "times": "2", "rev-vdW-DF2": [0.68, 0.68, 8.7, 9.7, 10.4], "r²SCAN+rVV10": [0.82, 0.82, 7.1, 8.4, 9.3], "optB88-vdW": [0.68, 0.68, 8.6, 9.6, 10.3], "RPBE": [0.22, 0.22, 13.0, 13.1, 13.1], "log10_prefactor": 15.6}, {"step": "NH* + N* → NHN*", "rev-vdW-DF2": [0.05, 1.27, -0.1, 2.2, 3.9], "r²SCAN+rVV10": [0.38, 1.43, -1.8, 0.9, 2.7], "optB88-vdW": [0.03, 1.27, -0.1, 2.3, 3.9], "RPBE": [-0.3, 1.25, 0.1, 2.4, 4.0], "bonds_at_the_saddle": "N–N 1.91 Å", "log10_prefactor": 13.4}, {"step": "NHN* → N2* + H*", "rev-vdW-DF2": [-1.45, 0.45, 9.3, 10.1, 10.6], "r²SCAN+rVV10": [-1.49, 0.45, 9.3, 10.1, 10.6], "optB88-vdW": [-1.5, 0.43, 9.4, 10.2, 10.7], "RPBE": [-1.84, 0.35, 10.3, 10.9, 11.4], "bonds_at_the_saddle": "N–H 1.06 Å", "log10_prefactor": 14.0}, {"step": "CF3C(O)CC(CF3)O* + H* → hfac*", "rev-vdW-DF2": [-0.37, 0.78, 5.2, 6.7, 7.7], "r²SCAN+rVV10": [-0.22, 0.93, 3.7, 5.3, 6.5], "optB88-vdW": [-0.46, 0.8, 5.0, 6.5, 7.5], "RPBE": [-0.62, 0.67, 6.3, 7.6, 8.4], "bonds_at_the_saddle": "C–H 1.70 Å", "log10_prefactor": 13.5}, {"step": "hfac* + N2H4* → Hhfac* + NH2NH*", "rev-vdW-DF2": [0.16, 0.37, 8.2, 8.7, 9.1], "r²SCAN+rVV10": [0.35, 0.56, 6.1, 7.0, 7.6], "optB88-vdW": [0.22, 0.39, 7.9, 8.5, 8.9], "RPBE": [0.04, 0.38, 8.0, 8.6, 9.0], "bonds_at_the_saddle": "N–H 1.67 Å, O–H 1.05 Å", "log10_prefactor": 11.9}, {"step": "Hhfac* → Hhfac(g)", "values": "as above"}, {"step": "NH2NH* → NH2* + NH*", "rev-vdW-DF2": [-0.6, 1.0, 4.2, 5.9, 7.1], "r²SCAN+rVV10": [-0.79, 1.07, 3.4, 5.2, 6.5], "optB88-vdW": [-0.63, 0.95, 4.6, 6.2, 7.4], "RPBE": [-0.55, 1.0, 4.2, 5.9, 7.1], "bonds_at_the_saddle": "N–N 2.09 Å", "log10_prefactor": 14.6}, {"step": "N2* → N2(g)", "rev-vdW-DF2": [0.07, 0.07, 12.5, 12.5, 12.5], "r²SCAN+rVV10": [0.1, 0.1, 12.2, 12.2, 12.2], "optB88-vdW": [0.1, 0.1, 12.2, 12.2, 12.2], "RPBE": [-0.06, 0.0, 13.0, 13.1, 13.1], "log10_prefactor": 13.1}]}]}, "competing_reactions": {"fastest_steps_of_each_reactant_and_ligand": {"Cu(hfac)2*": [{"step": "Cu(hfac)2* → Cu(hfac)* + hfac*", "values": "as above"}, {"step": "Cu(hfac)2* + H* → Cu(hfac)* + Hhfac*", "rev-vdW-DF2": [0.15, 5.1, 6.6, 7.7], "r²SCAN+rVV10": [0.53, 1.07, 2.7, 4.6, 6.0], "optB88-vdW": [0.25, 0.87, 4.8, 6.3, 7.4], "RPBE": [-0.54, 0.67, 6.9, 8.1, 8.9], "bonds_at_the_saddle": "Cu–O 2.40 Å, O–H 1.35 Å", "log10_prefactor": 14.0}, {"step": "Cu(hfac)2* → Cu(CF3C(O)CC(CF3)O)(hfac)* + H*", "rev-vdW-DF2": [0.36, 1.22, 1.7, 3.6, 5.0], "r²SCAN+rVV10": [0.08, 1.09, 3.0, 4.7, 5.9], "optB88-vdW": [0.46, 1.32, 0.6, 2.7, 4.2], "RPBE": [0.94, 1.64, -2.8, -0.1, 1.8], "bonds_at_the_saddle": "C–H 1.66 Å", "log10_prefactor": 14.3}, {"step": "Cu(hfac)2* → Cu(hfac)2(g)", "rev-vdW-DF2": [1.65, 1.65, 0.3, 3.3, 5.3], "r²SCAN+rVV10": [2.08, 2.08, -4.2, -0.5, 2.1], "optB88-vdW": [2.04, 2.04, -3.8, -0.1, 2.4], "RPBE": [-0.42, 0.0, 13.0, 13.1, 13.1], "log10_prefactor": 17.8}], "N2H4*": [{"step": "N2H4* → N2H4(g)", "rev-vdW-DF2": [0.8, 0.8, 8.0, 9.2, 10.1], "r²SCAN+rVV10": [0.99, 0.99, 6.0, 7.6, 8.7], "optB88-vdW": [0.83, 0.83, 7.7, 9.0, 9.9], "RPBE": [0.2, 0.2, 13.0, 13.1, 13.1], "log10_prefactor": 16.3}, {"step": "hfac* + N2H4* → Hhfac* + NH2NH*", "values": "as above"}, {"step": "N2H4* → 2 NH2*", "values": "as above"}], "hfac*": [{"step": "hfac* + N2H4* → Hhfac* + NH2NH*", "values": "as above"}, {"step": "hfac* → CF2C(O)CHC(CF3)O* + F*", "rev-vdW-DF2": [0.14, 0.92, 3.3, 4.9, 6.0], "r²SCAN+rVV10": [-0.16, 0.85, 4.0, 5.5, 6.5], "optB88-vdW": [0.12, 0.87, 3.8, 5.3, 6.4], "RPBE": [0.69, 1.33, -1.2, 1.2, 2.9], "bonds_at_the_saddle": "C–F 1.93 Å", "log10_prefactor": 13.0}, {"step": "hfac* → CF3C(O)CC(CF3)O* + H*", "values": "as above"}]}, "the_precursor_alone": {"about": "One dose and purge of the precursor on the clean face at 400 °C, in rev-vdW-DF2's simulation.", "gases_given_off_less_taken_up_per_nm2": {"Cu(hfac)2(g)": -2.0, "HF(g)": 1.2, "Hhfac(g)": 1.1, "C2H2(g)": 0.13, "H2(g)": 0.056, "C2H4(g)": 0.018}, "left_on_each_nm2": {"CF3C(O)CC(CF3)O*": 2.5, "F*": 0.67, "CCO*": 0.62}, "one_of_its_routes": "Cu(hfac)2(g) → Cu(s) + Hhfac(g) + CF3C(O)CC(CF3)O*", "steps": [{"step": "Cu(hfac)2(g) → Cu(hfac)2*", "values": "as above"}, {"step": "Cu(hfac)2* → Cu(hfac)* + hfac*", "values": "as above"}, {"step": "Cu(hfac)* → Cu* + hfac*", "values": "as above"}, {"step": "hfac* → CF3C(O)CC(CF3)O* + H*", "values": "as above"}, {"step": "hfac* + H* → Hhfac*", "values": "as above"}, {"step": "Hhfac* → Hhfac(g)", "values": "as above"}, {"step": "Cu* → Cu(s)", "values": "as above"}]}, "by_thermodynamics": {"about": "Each reactant's most favourable overall reaction by itself or with the film, whatever its rate, among the calculated solids and this network's gases, by rev-vdW-DF2's free energy at 300 °C.", "Cu(hfac)2": {"reaction": "4 Cu(s) + Cu(hfac)2(g) → 5 CuF2(s) + 8 C(s) + 2 CO2(g) + 2 HF(g)", "electronic energy, and free energy at 200, 300 and 400 °C with each gas at 1 bar, in eV": {"rev-vdW-DF2": [-5.39, -7.35, -7.71, -8.06], "r²SCAN+rVV10": [-7.94, -9.89, -10.25, -10.61], "optB88-vdW": [-6.79, -8.75, -9.11, -9.46], "RPBE": [-3.96, -5.91, -6.27, -6.63]}, "agreement": "The functionals agree on the sign at 300 °C, where they differ by up to 3.98 eV, or 48% of its mean size."}, "N2H4": {"reaction": "N2H4(g) → 2 H2(g) + N2(g)", "electronic energy, and free energy at 200, 300 and 400 °C with each gas at 1 bar, in eV": {"rev-vdW-DF2": [-0.21, -1.88, -2.13, -2.38], "r²SCAN+rVV10": [-0.06, -1.73, -1.98, -2.23], "optB88-vdW": [-0.34, -2.0, -2.25, -2.51], "RPBE": [-0.4, -2.07, -2.32, -2.57]}, "agreement": "The functionals agree on the sign at 300 °C, where they differ by up to 0.34 eV, or 16% of its mean size."}}, "decomposition_in_the_gas": {"method": "Single points in Gaussian bases in our DFT code, on PBE0-D3(BJ) structures, for the single steps that a search with the learned potential OrbMol-v2 found likeliest. Saddles have transition-state theory's rates, and bonds that break without one a ceiling, from rejoining at every collision. The rates are for 10 Pa of the vapour in 100 Pa of N2, and are forward ones alone, so less is lost where the products rejoin. Surfaces, chains and routes of several steps aren't counted, and can be far faster. Against 5 measured rates of silanes' and aluminium alkyls' eliminations at high pressure, the rates were off by a mean factor of 18.1 in ωB97M-V, 19.8 in PBE0-D3(BJ) and 86.0 in r²SCAN-D4. As free-energy barriers, in ωB97M-V, 8 differences between them of over 0.2 eV (0.68 on average) were 29% off, and 100% had the right sign. So ωB97M-V missed our pass mark (tenfold, with differences under 50% off and 85% right in sign). No transition metal's rate was checked, nor the slowing at low pressure. These rates aren't in the simulation.", "Cu(hfac)2": {"fastest_at_400_°C": "Cu(hfac)2 → Cu(hfac) + hfac", "log10 of a ceiling on the calculated channels' forward rate per second at 200, 300 and 400 °C": {"ωB97M-V": [-12.0, -6.1, -2.0], "PBE0-D3(BJ)": [-12.3, -6.5, -2.4], "r²SCAN-D4": [-9.9, -5.6, -2.3], "ωB97M(2)": [-8.6, -3.4, 0.3]}}, "N2H4": {"fastest_at_400_°C": "N2H4 → 2 NH2", "doubts": ["The total lacks N2H4 → NHNH + H2, which has no rate but may be faster."], "log10 of a ceiling on the calculated channels' forward rate per second at 200, 300 and 400 °C": {"ωB97M-V": [-16.7, -11.6, -8.0], "PBE0-D3(BJ)": [-16.1, -11.1, -7.6], "r²SCAN-D4": [-13.5, -9.0, -5.9], "ωB97M(2)": [-16.8, -11.7, -8.1], "CCSD(T)": [-15.6, -10.7, -7.3]}}}}, "simulated_growth": {"about": "Simulated every 25 °C. Growth is the metal's atoms a nm² in the last cycle, and counts from 0.15. It's unlimited, as in chemical vapour deposition, if it's over 30 or if a dose of the precursor by itself still deposits over a quarter as much after 200 to 1,900 s of it, on the shared steps, which lack any traps or routes that this cycle's add. That deposit may then still be changing, by tenfold or more. What one reactant deposits otherwise is named at about that share, and etching is a net loss of the metal. Such rates assume an endless supply of gas. Self-limited growth needn't be saturated, since the cycle may clear the residues that stop a reactant by itself. A window is where growth is self-limited, the metal's share of the deposit is within 9 at.% of the film's, the precursor doesn't go on depositing with its residues, and no foreign solid is named. One is named only if it's favoured at the end of every dose (in unlimited growth, of the precursor's), among the elements and the incomplete set of compounds, nearly all binary, that were calculated. The face also has to hold over one atom a nm² of each of its foreign elements, even if only in whole ligands, so a solid may be favoured within a window too. Of several, the one that gains most for each of its atoms is named, though another may be more stable. Wherever growth passed those tests as self-limited, up to five cycles were also run with the precursor's dose 100 times as long, and likewise with that of any co-reactant with Al or Zn. The precursor's part of a deposit is its metal, and that co-reactant's is all the rest. Unless that part was then under 4.5 atoms a nm², or under 7.5 times the usual growth, whole runs followed with the dose 10 and 100 times as long, and one that swings gives its mean. A rise from one length to the next is steep if each usual dose's length adds over 0.15 atoms a nm², and over a quarter of the usual growth. Growth doesn't count as self-limited where that part passes 45 atoms a nm² (80 for the precursor on a metal, with a co-reactant of Si or B, or with one of Al or Zn where the precursor alone deposits under 0.15) with or after a steep rise, even if it then levels off. Where the hundredfold dose gave under 45, but over 13.5 and over 22.5 times the usual growth, a dose 1,000 times as long was run too, which counts only if its own rise is steep. All those runs start from the clean face, which a longer dose can poison sooner, so a rise can be missed. The amounts are given up to 400 °C, and not for the further runs. All four functionals put every checked deposition from a halide, a carbonyl or RuO4 too far uphill, by about half of its enthalpy's mean size, so a lack of growth, or etching, may be false even where they agree.", "doubt": "As the precursor lands, a ligand already lets go of much of its hold on the metal, so its binding includes that, and its first barriers aren't those of the whole molecule. Whether a search finds such a form is partly chance, and can make similar precursors' binding differ by over 2 eV. The precursor's carbon has no sink in the model's main runs, so any that stays shuts the face, and limits the growth by assumption. A lack of deposition by the precursor alone, or a window's upper end, is therefore no sign that it's stable. In the other limit, if its carbon can also become graphite with no barrier, which may be too easy, the precursor alone still stops up to 650 °C in rev-vdW-DF2. Other residues, or fragments that don't reach bare C, can still shut the face, so that is no sign of stability either. Near or below the simulated amounts of N*, DFT's layers rebuild the face or react, so their saturation is unsure, and a real face may go on reacting.", "rev-vdW-DF2": {"outcomes": {"50 to 75 °C": "no growth of Cu, with solid Cu3N (which is unstable to its elements at 300 °C, and so stands for an impure film) favoured", "100 °C": "self-limited growth, with solid Cu3N (which is unstable to its elements at 300 °C, and so stands for an impure film) favoured", "125 to 175 °C": "no growth of Cu, with solid C favoured", "200 to 225 °C": "self-limited growth, with solid C favoured", "250 to 425 °C": "no growth of Cu, with solid C favoured", "450 to 500 °C": "self-limited growth, with solid C favoured", "525 to 650 °C": "self-limited growth"}, "°C": [100, 150, 200, 250, 300, 350, 400], "Cu in a cycle": [0.44, 0.03, 0.47, 0, 0, 0, 0.031], "Cu from the precursor alone, with no sink for its carbon": [0, 0, 0, 0, 0, 0, 0], "Cu from the precursor alone, if its residues can form solids, and its carbon graphite, with no barrier": [0, 0, 0, 0, 0, 0, 0], "still_changing_in_the_last_cycle": "75, 125 and 225 to 250 °C", "earlier_cycles_that_did_grow_where_the_last_doesn't,_if_ten_or_more": {"250 °C": 57, "275 °C": 26, "300 °C": 14, "325 °C": 10}, "C left in broken ligands by its first dose": [3.1, 10, 14, 14, 14, 14, 14], "at_75_°C_where_the_cycles_give_no_growth": {"left_on_each_nm2": {"NH2NH*": 4.2, "NH2N*": 2.9, "hfac*": 2.0, "CF3C(O)CC(CF3)O*": 0.52}, "most_limiting_step": "None was confirmed. Making NH2N* → NHN* + H* ten times faster both ways raises the growth a few cycles later from 0.12 to 0.29, the most of 12 tried that pile up no residue, but that gain fades. Over the last 20 of 200 more cycles the mean growth is 0.17 with that haste, and 0.12 without. No other step was followed so long."}}, "r²SCAN+rVV10": {"outcomes": {"50 to 75 °C": "no growth of Cu, with solid Cu3N (which is unstable to its elements at 300 °C, and so stands for an impure film) favoured", "100 to 450 °C": "no growth of Cu, with solid C favoured", "475 to 525 °C": "self-limited growth, with solid C favoured", "550 to 650 °C": "self-limited growth"}, "°C": [100, 150, 200, 250, 300, 350, 400], "Cu in a cycle": [0.0051, 0, 0.0071, 0.014, 0.023, 0, 0], "Cu from the precursor alone, with no sink for its carbon": [0, 0, 0, 0, 0, 0, 0], "Cu from the precursor alone, if its residues can form solids, and its carbon graphite, with no barrier": [0, 0, 0, 0, 0, 0, 0], "C left in broken ligands by its first dose": [3.9, 11, 14, 14, 12, 11, 10], "at_400_°C_where_the_cycles_give_no_growth": {"left_on_each_nm2": {"CCO*": 10, "N*": 3.4, "NH*": 0.32}, "most_limiting_step": "CHCO* → CO* + CH*, in the dose and purge of N2H4. Its barrier on the bare face is 1.29 eV. Made ten times faster both ways, it raises the growth a few cycles later from 2.4e-05 to 4.1e-05, the most of 7 tried that pile up no residue. Over the last 20 of 200 more cycles the mean growth is 0.00014 with that haste, and 1.7e-05 without."}}, "optB88-vdW": {"outcomes": {"50 to 100 °C": "no growth of Cu, with solid Cu3N (which is unstable to its elements at 300 °C, and so stands for an impure film) favoured", "125 to 200 °C": "self-limited growth, with solid C favoured", "225 to 400 °C": "no growth of Cu, with solid C favoured", "425 to 500 °C": "self-limited growth, with solid C favoured", "525 to 650 °C": "self-limited growth"}, "°C": [100, 150, 200, 250, 300, 350, 400], "Cu in a cycle": [0.14, 0.29, 0.3, 0, 0, 0, 0.085], "Cu from the precursor alone, with no sink for its carbon": [0, 0, 0, 0, 0, 0, 0], "Cu from the precursor alone, if its residues can form solids, and its carbon graphite, with no barrier": [0, 0, 0, 0, 0, 0, 0], "still_changing_in_the_last_cycle": "200 to 225 °C", "earlier_cycles_that_did_grow_where_the_last_doesn't,_if_ten_or_more": {"225 °C": 53, "250 °C": 26, "275 °C": 17, "300 °C": 13, "325 °C": 11}, "C left in broken ligands by its first dose": [0.4, 4.8, 12, 14, 14, 14, 13], "at_100_°C_where_the_cycles_give_no_growth": {"left_on_each_nm2": {"NH*": 5.6, "hfac*": 1.4, "F*": 1.3, "N*": 0.58}, "most_limiting_step": "2 NH* → NHNH*, in the dose and purge of N2H4. Its barrier on the bare face is 1.64 eV. Made ten times faster both ways, it raises the growth a few cycles later from 0.14 to 0.27, the most of 15 tried that pile up no residue. Over the last 20 of 200 more cycles the mean growth is 0.24 with that haste, and 0.14 without."}}, "RPBE": {"outcomes": {"50 to 650 °C": "no growth of Cu"}, "°C": [100, 150, 200, 250, 300, 350, 400], "Cu in a cycle": [0, 0, 0, 0, 0, 0, 0], "Cu from the precursor alone, with no sink for its carbon": [0, 0, 0, 0, 0, 0, 0], "Cu from the precursor alone, if its residues can form solids, and its carbon graphite, with no barrier": [0, 0, 0, 0, 0, 0, 0], "C left in broken ligands by its first dose": [0, 0, 0, 0, 0, 0, 0], "at_400_°C_where_the_cycles_give_no_growth": {"left_on_each_nm2": {}, "most_limiting_step": "hfac* → CF3C(O)CC(CF3)O* + H*, in the dose and purge of Cu(hfac)2. Its barrier on the bare face is 1.30 eV. Made ten times faster both ways, it raises the growth a few cycles later from 5.2e-05 to 0.00019, the most of 49 tried that pile up no residue. Over the last 20 of 200 more cycles the mean growth is 0.00017 with that haste, and 5.1e-05 without."}}, "rev-vdW-DF2, if every adsorbate crowds every other": {"50 to 225 °C": "no growth of Cu, with solid Cu3N (which is unstable to its elements at 300 °C, and so stands for an impure film) favoured", "250 to 475 °C": "no growth of Cu, with solid C favoured", "500 to 525 °C": "self-limited growth, with solid C favoured", "550 to 650 °C": "self-limited growth"}}, "one_simulated_cycle": {"about": "Cycle 100 of rev-vdW-DF2's simulation at 200 °C, on each nm². Only the largest amounts are given.", "doses": [{"dose": "Cu(hfac)2", "gases_given_off_less_taken_up": {"Cu(hfac)2(g)": -0.47, "Hhfac(g)": 0.31, "NH3(g)": 0.15, "HF(g)": 0.052, "N2(g)": 0.02, "NHNH(g)": 0.011}, "left_after_its_purge": {"N*": 3.0, "NH*": 2.2, "CF3C(O)CC(CF3)O*": 2.1, "CCO*": 2.1, "F*": 0.41}}, {"dose": "N2H4", "gases_given_off_less_taken_up": {"NH3(g)": 3.4, "N2H4(g)": -3.2, "N2(g)": 0.79, "NHNH(g)": 0.64, "Hhfac(g)": 0.62, "HF(g)": 0.0056}, "left_after_its_purge": {"N*": 3.0, "NH*": 2.4, "CCO*": 2.1, "CF3C(O)CC(CF3)O*": 1.4, "F*": 0.46}}], "atoms_still_piling_up_in_each_cycle": {"C": 0.015, "O": 0.0098}}, "simulated_window_up_to_400_°C": {"rev-vdW-DF2": "none", "r²SCAN+rVV10": "none", "optB88-vdW": "none", "RPBE": "none", "agreement": "No functional has one.", "rev-vdW-DF2, if every adsorbate crowds every other": "none", "self-limited growth, without the window's other conditions": {"rev-vdW-DF2": "100 and 200 to 225 °C", "r²SCAN+rVV10": "none", "optB88-vdW": "125 to 200 °C", "RPBE": "none"}}}